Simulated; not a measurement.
{"formula": "MgRhSn", "space_group": "P4/nmm", "property": "relaxed structure and formation energy", "method": {"name": "r²SCAN", "program": "dft", "known_error": "On alloys and other crystals with few anions or none in our tests, it missed measured formation enthalpies by 0.05 eV per atom and volumes by 1.5% on average. Its competing phases and elements may have used any of our builds. Put on one zero, their energies agreed within 0.13 meV per atom in nine of ten, but about one magnetic run in fifty ended in another state."}, "notes": ["A learned potential took the relaxation's first steps, and DFT finished it. No distortion of lower symmetry was looked for, except any that an order of spins or orbitals brings, so the crystal may be unstable against one.", "The values with spin–orbit coupling rest on a further run, with no atom moved. All the others leave it out.", "The hull is built from a list of measured and predicted phases of these elements, in the same method. Most of those were relaxed by a learned potential and then loosely by DFT, which in a few left the potential's cell as it was.", "In our tests the cohesive energies of 22 transition metals missed by 0.4 eV per atom on average, and a compound carries its elements' errors in proportion.", "The states at the Fermi level are averaged over about 0.1 eV.", "The formation energy is relative to hcp Mg, fcc Rh and grey Sn.", "Our list of phases has no other structure of this formula, so none was compared.", "r²SCAN puts grey tin, the reference for Sn, about 0.1 eV per atom too far below white tin, the metal (against the real difference in Mehl et al., arXiv:2010.07168). So a metal's formation energy can be about 0.1 eV too high for each Sn atom, as our fit to measured intermetallics also finds, with a wide scatter. That changes its energy above the hull only where elemental Sn is a competing phase."], "values": {"formation_energy_eV_per_atom": -0.506, "energy_above_hull_meV_per_atom": 10, "cohesive_energy_eV_per_atom": 3.98, "band_gap_eV": 0.0, "states_at_fermi_level_per_eV_per_atom": 0.56, "unenhanced_sommerfeld_coefficient_mJ_per_K2_per_mol_of_atoms": 1.32, "density_g_per_cm3": 6.99, "volume_Å3_per_atom": 19.48, "magnetic_order": "none", "formation_energy_with_spin_orbit_eV_per_atom": -0.503, "band_gap_with_spin_orbit_eV": 0.0, "states_at_fermi_level_with_spin_orbit_per_eV_per_atom": 0.57, "dimensions_of_bonding": 3, "is_polar": false, "nearest_neighbours_Å": {"Rh–Sn": 2.7, "Mg–Rh": 2.77}, "neighbours": {"Mg": "4 Rh at 2.77 Å and 5 Sn (1 at 2.96 and 4 at 3.04 Å) [1 more Sn at 3.39 Å]", "Rh": "4 Sn at 2.70 Å, 4 Mg at 2.77 Å and 4 Rh at 3.03 Å", "Sn": "4 Rh at 2.70 Å and 5 Mg (1 at 2.96 and 4 at 3.04 Å) [1 more Mg at 3.39 Å]"}, "lowest_mixture_of_other_formulas": [{"formula": "MgRhSn2", "space_group": "Cmcm", "share_of_atoms": 0.333, "formation_energy_eV_per_atom": -0.402, "structure_is_by_analogy": true}, {"formula": "MgRh2Sn", "space_group": "Fm-3m", "share_of_atoms": 0.333, "formation_energy_eV_per_atom": -0.668, "structure_is_from": "the Materials Project"}, {"formula": "Mg2RhSn", "space_group": "P6_3/mmc", "share_of_atoms": 0.333, "formation_energy_eV_per_atom": -0.479, "structure_is_from": "OQMD"}], "energy_above_that_mixture_meV_per_atom": 10}, "structure": {"origin_choice": 2, "cell": {"a": 4.29, "c": 6.351}, "sites": [["Mg", "2c", 0.25, 0.25, 0.275], ["Rh", "2a", 0.75, 0.25, 0], ["Sn", "2c", 0.25, 0.25, 0.7419]], "relaxed_in": "r²SCAN", "before_relaxation": {"source": "a calculated one from the Alexandria database", "space_group": "P4/nmm", "origin_choice": 2, "cell": {"a": 4.332, "c": 6.359}, "sites": [["Mg", "2c", 0.25, 0.25, 0.2735], ["Rh", "2a", 0.75, 0.25, 0], ["Sn", "2c", 0.25, 0.25, 0.7383]]}}, "notes_on_the_results": {"notes": ["The relaxed crystal is itself among the listed phases, one from Alexandria.", "No lower state came from starting with parallel or opposed spins."]}, "run_times": {"relaxation_and_ground_state": ["The learned potential PET-MAD, first guess at the structure, which DFT may not use (6 atoms): 14 s on 4 vCPUs (AMD EPYC).", "r²SCAN single point, 10 runs: from 6 s (6 atoms, 256 k-points, light settings) to 21 s (12 atoms, 128 k-points, spin-polarised, light settings) on 4 vCPUs (AMD EPYC), summing to 2.0 min.", "r²SCAN single point (12 atoms, 128 k-points, spin-polarised, light settings): 10 s on 16 vCPUs (AMD EPYC).", "r²SCAN relaxation (6 atoms, 288 k-points, 6 steps): 16 s on 4 vCPUs (AMD EPYC).", "r²SCAN relaxation (6 atoms, 720 k-points, 5 steps): 10 s on 16 vCPUs (AMD EPYC).", "r²SCAN single point with band energies (6 atoms, 384 k-points, bands at 186 k-points): 13 s on 4 vCPUs (AMD EPYC).", "r²SCAN single point with density of states (6 atoms, 245 k-points, 1,960-point k-mesh for the density of states): 9 s on 4 vCPUs (AMD EPYC).", "r²SCAN+SOC single point with density of states (6 atoms, 245 k-points, 1,960-point k-mesh for the density of states): 18 s on 16 vCPUs (AMD EPYC).", "Together these used 22 vCPU-minutes."]}}